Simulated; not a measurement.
{"series": "A molecule parts over two of the surface's atoms (the etchant: Cl₂; the proton's relay: none; the surface: bare InAs(110); the atoms to which its halves are drawn: In and As; the earlier steps' gas: Cl₂)", "what_changes": "the number of earlier steps on that atom", "about": "These values are gathered from the members' own records, and the series may have further members that aren't given here. A pair of members is compared in the methods that have both. The methods disagree on it if two put it in opposite orders, each by more than any stated margin, and it's otherwise too close to tell if one is within that margin. Signs are counted likewise. A percentage is null where the mean size is within the margin. Agreement between methods doesn't show that they're right.", "quantities": [{"quantity": "the adsorption energy, in eV", "methods_and_checks": ["Plane-wave PAW DFT on slabs in the DFT code, with no zero-point terms. A learned potential proposed the structures, r²SCAN+rVV10 converged them, and any other method is a single point on those. This sort of step hasn't been checked against measurements. Where 17 saddles from the same search were set against experiments, mostly for small molecules on silicon and metals, r²SCAN+rVV10's energy from the gas was off by 0.38 eV on average (70% of their mean size), and too low in 16. RPBE has no dispersion term, so can put a state that dispersion binds, as it does a large adsorbed molecule, far too high. The methods' agreement is therefore also counted without it."], "members": [{"member": "1", "note": "Its own record lists a doubt. Its path starts with one bond already parted, for which no saddle was located. On its path the gas has already split at other atoms by the path's start, at -2.74 eV in r²SCAN+rVV10, and the way on to the named cation is uphill. In its path's product the new halogen also bridges to a second cation, In50. The gas is whole there, but already has a chemical bond to the surface.", "HSE06-D3(BJ)": -0.62, "rev-vdW-DF2": -0.73, "RPBE": -0.03, "ωB97M-V": -0.33}, {"member": "2", "note": "Its own record lists a doubt. Its path starts after some of the surface's atoms have changed their bonds, whose barrier wasn't calculated.", "r²SCAN+rVV10": -0.64, "HSE06-D3(BJ)": -0.48, "rev-vdW-DF2": -0.66, "RPBE": -0.14}]}, {"quantity": "the reaction energy, in eV", "methods_and_checks": ["Plane-wave PAW DFT on slabs in the DFT code, with no zero-point terms. A learned potential proposed the structures, r²SCAN+rVV10 converged them, and any other method is a single point on those. This sort of step hasn't been checked against measurements. Where 17 saddles from the same search were set against experiments, mostly for small molecules on silicon and metals, r²SCAN+rVV10's energy from the gas was off by 0.38 eV on average (70% of their mean size), and too low in 16. RPBE has no dispersion term, so can put a state that dispersion binds, as it does a large adsorbed molecule, far too high. The methods' agreement is therefore also counted without it."], "members": [{"member": "1", "note": "Its own record lists a doubt. On its path the gas has already split at other atoms by the path's start, at -2.74 eV in r²SCAN+rVV10, and the way on to the named cation is uphill. Its path ends as *InCl–Cl + Cl (on 1 As), where Cl63 is shared with In50. It's to the lowest product found, which is at another bond or site than the path. The path's own is -2.48 eV in r²SCAN+rVV10. The lowest product also has In52–Cl62 and In53–Cl61 formed, and In49–As55 parted, which its energy includes.", "r²SCAN+rVV10": -2.71, "HSE06-D3(BJ)": -2.62, "rev-vdW-DF2": -2.54, "RPBE": -1.72, "ωB97M-V": -2.63}, {"member": "2", "note": "Its own record lists a doubt. Its path starts after some of the surface's atoms have changed their bonds, whose barrier wasn't calculated. It's to the lowest product found, which is at another bond or site than the path.", "r²SCAN+rVV10": -2.61, "HSE06-D3(BJ)": -2.61, "rev-vdW-DF2": -2.29, "RPBE": -1.68}], "agreement": {"margin": 0.03, "all methods but RPBE": {"on_each_member's_sign": {"agree": 2, "disagree": 0}, "on_each_pair's_order": {"agree": 0, "disagree": 0, "too_close_to_tell": 1}}, "all methods": {"on_each_member's_sign": {"agree": 2, "disagree": 0}, "on_each_pair's_order": {"agree": 0, "disagree": 0, "too_close_to_tell": 1}}, "HSE06-D3(BJ) against r²SCAN+rVV10": {"on_each_member's_sign": {"agree": 2, "disagree": 0}, "on_each_pair's_order": {"agree": 0, "disagree": 0, "too_close_to_tell": 1}, "mean_difference": 0.045, "mean_absolute_difference_as_percent_of_the_mean_size": 1.7, "mean_absolute_difference_in_changes_between_members_as_percent_of_their_mean_size": 90.0}, "rev-vdW-DF2 against r²SCAN+rVV10": {"on_each_member's_sign": {"agree": 2, "disagree": 0}, "on_each_pair's_order": {"agree": 1, "disagree": 0}, "mean_difference": 0.245, "mean_absolute_difference_as_percent_of_the_mean_size": 9.2, "mean_absolute_difference_in_changes_between_members_as_percent_of_their_mean_size": 150.0}, "RPBE against r²SCAN+rVV10": {"on_each_member's_sign": {"agree": 2, "disagree": 0}, "on_each_pair's_order": {"agree": 1, "disagree": 0}, "mean_difference": 0.96, "mean_absolute_difference_as_percent_of_the_mean_size": 36.1, "mean_absolute_difference_in_changes_between_members_as_percent_of_their_mean_size": 60.0}}}]}